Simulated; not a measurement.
{"formula": "B4C", "space_group": "R-3m", "property": "sound speeds, the Debye temperature, and rough estimates of the thermal conductivity", "method": {"name": "Christoffel's equation for sound, starting from the crystal as relaxed in vdW-DF2", "program": "VASP 6.6.1", "run_in": "vdW-DF2", "by_quantity": ["Debye temperature, longitudinal speed of sound, transverse speed of sound: vdW-DF2, from the elastic constants"], "in_general": "The elastic constants, from strained cells in the ground state's own method, give the speeds and the Debye temperature. Cahill's model gives the conductivity of a glass, and Slack's formula a rough one for the crystal, with no scattering calculated and the anharmonicity guessed from Poisson's ratio. In our test on 51 measured crystals, with r²SCAN's elastic constants, Slack's was typically off by a factor of 2.6, either way. The ground state's own program gives the stresses. Our own scripts fit the elastic constants to them, and apply the published formulas.", "caveats": ["This is the ideal B₁₂(CCC) structure that was first published. Real boron carbide has mostly B₁₁C icosahedra and C–B–C chains, and a model of that is calculated apart."]}, "values": {"longitudinal_sound_speed_of_a_polycrystal_in_km/s": 13.81, "shear_sound_speed_of_a_polycrystal_in_km/s": 8.77, "Debye_mean_of_the_sound_speeds_in_km/s": 9.62, "highest_sound_speed_in_any_direction_in_km/s": 14.63, "lowest_sound_speed_in_any_direction_in_km/s": 8.01, "acoustic_impedance_of_a_polycrystal_in_MRayl": 33.5, "Debye_temperature_from_the_elastic_constants_in_K": 1460, "least_lattice_thermal_conductivity_at_300_K_by_Cahill's_model_in_W/(m_K)": 1.86, "lattice_thermal_conductivity_at_300_K_by_Slack's_formula_in_W/(m_K)": 93.3}, "structure": {"cell": {"a": 5.681, "c": 12.166}, "sites": [["B", "18h", 0.1081, 0.8919, 0.386], ["B", "18h", 0.1668, 0.8332, 0.1405], ["C", "3a", 0, 0, 0], ["C", "6c", 0, 0, 0.1092]], "relaxed_in": "vdW-DF2", "starting_structure": "a calculated one from the Materials Project"}, "notes_on_the_results": {"notes": ["Sound, from the elastic constants by VASP's vdW-DF2: in a polycrystal 13.81 km/s lengthwise and 8.77 in shear, from a bulk modulus of 214 GPa, a shear modulus of 187 GPa and a density of 2.43 g/cm³. Its acoustic impedance is 33.5 MRayl.", "The three waves' speeds in km/s are 14.21, 9.15 and 8.01 along a; 14.63, 8.04 and 8.04 along c. Over all directions they range from 8.01 to 14.63.", "Debye temperature: 1460 K, from a mean speed of 9.62 km/s, which is over the single crystal's directions and weights the slowest waves most.", "Cahill's model gives 1.86 W/(m K) at 300 K for the conductivity that its lattice would have as a glass, which is roughly the least that it could have.", "Slack's formula gives 93 W/(m K) at 300 K, for 15 atoms in the primitive cell and a Grüneisen parameter of 1.15, which is only guessed from Poisson's ratio, 0.16. No scattering of phonons was calculated."]}, "run_times": {"this_calculation": ["The learned potential PET-OMat, finite-difference Hessian to precondition DFT's relaxation, 5 runs (15 atoms): 12 to 14 s each on 4 vCPUs (AMD EPYC), summing to 65 s.", "VASP, vdW-DF2 relaxation in a fixed cell for the elastic constants, 5 runs (15 atoms, 175 k-points): from 58 s (2 steps) to 2.7 min (3 steps) on 32 vCPUs, summing to 8.2 min.", "Together these used 4.5 vCPU-hours."]}}